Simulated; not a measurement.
{"conductor": "Al2Sc (C15)", "space_group": "Fd-3m (227)", "shape": "a free-standing wire along [110]", "atoms_in_the_bare_cut's_repeat": "Al3Sc2", "nominal_diameter_nm_at_r²SCAN's_lattice": 0.46, "series": ["The wires of Al2Sc (C15) along [110]"], "about": "The ballistic conductance counts the channels that are open along the current, with the atoms at rest. It's the most that this perfect periodic structure could pass, with ideal contacts, and isn't a resistivity: a real line conducts far less once it's longer than a mean free path, and roughness can scatter its surface's states most.", "method": "Plane-wave PAW DFT in VASP, in r²SCAN, PBEsol and RPBE, at 450 eV, with the datasets Al and Sc_sv, about 11 Å of vacuum and no dipole correction. The structure is r²SCAN's, and in PBEsol and RPBE it's scaled evenly to that method's own bulk volume, without being relaxed again. The self-consistent run, which gives the work function, has a Gaussian smearing of 0.06 eV, and k-points that span 60 Å or more. In its fixed potential we took the bands and their slopes at 48 k-points in r²SCAN, on a mesh that is 4 times as fine near the Fermi level. Our own script then continued each level linearly across its cell of that mesh, found the chemical potential at 300 K, and averaged the number of open channels over the electrons' energies. The bulk's values are calculated likewise, along the same direction. The nominal diameter and cross-section are those of a cylinder that holds the conductor's atoms at the bulk's mean volume for an atom. The excess energy is at 0 K, over as much of the bulk crystal as its atoms make, with the rest as Sc metal. That is a lower bound, as the conductor may form a richer compound before it can stand beside that element. 1 fΩ m² is 10⁻¹⁵ Ω m², and one quantum is 77.5 µS.", "structure_found_by": "Of the round cuts of about this diameter through the crystal, we took the one that breaks the fewest bonds for its girth and keeps near the formula, by a count of bonds and not by DFT. It keeps r²SCAN's bulk lattice along its axis, in the shortest repeat. PBEsol relaxed all its atoms, both as cut and from a shaken start with no symmetry. The shaken one ended no lower, to within 4 meV, so r²SCAN then relaxed the other. Longer repeats and other packings weren't searched, so it needn't be the lowest form, and a real wire might reconstruct or break up. r²SCAN's relaxation has 0.1 eV of smearing, and k-points that span 80 Å or more. With those it also tried a start with parallel moments and one with mixed signs. The cell is 0.140 eV lower with moments, so it was relaxed again with them, and the other methods start from those. Each method's final run also started from larger moments, whose state is taken, with no further relaxation, if it's over 3 meV lower. r²SCAN was also searched again with its final run's settings, from parallel and mixed moments, and the lowest settled state is taken if it's over 3 meV lower, in that method alone and with no further relaxation. Another magnetic order may be lower still.", "tests": "Our sums gave free electrons' exact conductance within 1% in one, two and three dimensions, but they can miscount at a node or a small gap, usually upwards, unless the mesh there is very fine. Several metals' bulk conductances are within about 1% of those that a second code, our DFT code, gave by another method, and CoSi's and CuAl2's within 3%. A finer mesh moved most tested bulks' by at most about 1%. In six wires, of Cu, Ru, Mo, NiAl, CoSi and NbAs, a cutoff of 600 eV, 5 Å more vacuum or denser k-points in the self-consistent run moved r²SCAN's conductance by at most 1.3%, its excess energy by 0.2% and its work function by 0.09 eV (2%). Two other settings matter more. ", "lab_check": "The conductance hasn't been checked against measurements. The work functions missed our check, on 24 clean faces of ten elements, in films of 1.5 nm or more, against Derry, Kern and Worth's recommended values (as arXiv:1902.07811 quotes them). On average r²SCAN's were 0.28 eV (5.9%) off, PBEsol's 0.20 eV (4.2%) and RPBE's 0.41 eV (8.7%), mostly too low, where our mark was 5%. Their changes between faces were 38 to 43% off, against a mark of 35%, though about 89% had the right sign.", "doubts": ["Some of these results are doubtful; see the notes after them."], "results": {"r²SCAN": {"ballistic_conductance_along": {"[110]": {"in_quanta_of_2e2_over_h": 0.0027, "per_area_of_the_cross_section_per_fOhm_m2": 0.0013, "the_bulk's_per_fOhm_m2": 0.544, "over_the_bulk's": 0.0023, "quanta_with_the_chemical_potential_shifted_by_eV": {"-0.2": 0.689, "-0.1": 0.0618, "+0.1": 0.0606, "+0.2": 0.998}, "conductivity_over_the_bulk's_if_all_states_had_one_lifetime": 0.0008}}, "gap_eV": 0.33, "density_of_states_at_the_chemical_potential_per_eV_and_atom_of_the_conductor": 0.0041, "the_bulk's_density_of_states": 0.564, "work_function_eV": 3.48, "excess_energy_eV_per_atom": 1.657, "excess_energy_per_nominal_surface_J_m2": 1.71, "moments_in_the_atoms'_spheres_muB": {"least": -0.09, "most": 0.39, "sum": 0.34}}, "PBEsol": {"lengths_scaled_by": 0.9965, "ballistic_conductance_along": {"[110]": {"in_quanta_of_2e2_over_h": 1.36, "per_area_of_the_cross_section_per_fOhm_m2": 0.633, "the_bulk's_per_fOhm_m2": 0.545, "over_the_bulk's": 1.16, "quanta_with_the_chemical_potential_shifted_by_eV": {"-0.2": 1.55, "-0.1": 1.16, "+0.1": 1.33, "+0.2": 1.36}, "percent_in_the_up_spin": 32, "conductivity_over_the_bulk's_if_all_states_had_one_lifetime": 0.923}}, "density_of_states_at_the_chemical_potential_per_eV_and_atom_of_the_conductor": 1.52, "the_bulk's_density_of_states": 0.627, "work_function_eV": 3.54, "excess_energy_eV_per_atom": 1.688, "excess_energy_per_nominal_surface_J_m2": 1.75, "moments_in_the_atoms'_spheres_muB": {"least": 0.0, "most": 0.19, "sum": 0.4}}, "RPBE": {"lengths_scaled_by": 1.0119, "ballistic_conductance_along": {"[110]": {"in_quanta_of_2e2_over_h": 0.933, "per_area_of_the_cross_section_per_fOhm_m2": 0.42, "the_bulk's_per_fOhm_m2": 0.533, "over_the_bulk's": 0.787, "quanta_with_the_chemical_potential_shifted_by_eV": {"-0.2": 1.12, "-0.1": 0.969, "+0.1": 1.33, "+0.2": 1.31}, "percent_in_the_up_spin": 16, "conductivity_over_the_bulk's_if_all_states_had_one_lifetime": 0.452}}, "density_of_states_at_the_chemical_potential_per_eV_and_atom_of_the_conductor": 1.18, "the_bulk's_density_of_states": 0.631, "work_function_eV": 3.4, "excess_energy_eV_per_atom": 1.444, "excess_energy_per_nominal_surface_J_m2": 1.45, "moments_in_the_atoms'_spheres_muB": {"least": 0.0, "most": 0.22, "sum": 0.44}}}, "agreement_on_the_conductance_per_area": {"[110]": {"range_across_methods_as_percent_of_their_mean": 180, "it_is": "above the bulk's in some methods, and below it in others"}}, "inside_the_wire": {"about": "In r²SCAN.", "a_bond_joins_atoms_of_the_ideal_cut_within_A": 3.76, "percent_of_the_bulk's_bonds_lost": 62, "mean_change_in_a_bond's_length_percent": -5.1, "widest_distance_across_between_nuclei_A": 2.7, "percent_of_atoms_that_lost_a_bond": 100}, "structure_in_r²SCAN": {"repeat_A": [[5.3436, 0.0, 0.0]], "currents'_directions": {"[110]": [1.0, 0.0, 0.0]}, "atoms_A": [["Sc", 0.0, 3.703, 5.19], ["Al", 2.672, 2.734, 5.337], ["Al", 4.026, 3.364, 7.649], ["Al", 1.318, 3.365, 7.649], ["Sc", 2.672, 5.334, 6.219]], "their_moments_muB": [-0.08, 0.04, 0.0, 0.0, 0.39]}, "notes_on_the_results": {"doubts": ["It has moments in r²SCAN, unlike the bulk in these runs. r²SCAN tends to overestimate a metal's moments, so they may be too large or spurious.", "In r²SCAN it has a gap, so only thermal carriers conduct, and their number is very unsure, as these functionals usually underestimate gaps. The work function is then counted from within that gap.", "In r²SCAN a start from larger moments didn't settle or gave no result."]}, "run_times": ["r²SCAN relaxation of a bulk crystal, in VASP, 4 runs (2 to 6 atoms): 28 to 117 s each on 16 vCPUs (AMD EPYC, Intel Xeon).", "r²SCAN bands of a bulk crystal, in VASP (6 atoms): 195 s on 32 vCPUs (AMD EPYC).", "PBEsol relaxation of a bulk crystal, in VASP, 4 runs (2 to 6 atoms): 11 to 39 s each on 16 vCPUs (AMD EPYC, Intel Xeon).", "PBEsol bands of a bulk crystal, in VASP (6 atoms): 81 s on 32 vCPUs (AMD EPYC).", "RPBE relaxation of a bulk crystal, in VASP, 4 runs (2 to 6 atoms): 12 to 61 s each on 16 vCPUs (AMD EPYC, Intel Xeon).", "RPBE bands of a bulk crystal, in VASP (6 atoms): 93 s on 32 vCPUs (AMD EPYC).", "PBEsol relaxation of a wire, in VASP, 2 runs (5 atoms): 48 to 49 s each on 16 vCPUs (AMD EPYC, Intel Xeon).", "r²SCAN relaxation of a wire, in VASP, 2 runs (5 atoms): 165 to 353 s each on 16 vCPUs (AMD EPYC, Intel Xeon).", "r²SCAN single point of a wire, in VASP, 5 runs (5 atoms): 137 to 1,026 s each on 16 vCPUs (AMD EPYC, Intel Xeon).", "r²SCAN bands of a wire, in VASP (5 atoms): 585 s on 16 vCPUs (AMD EPYC).", "r²SCAN single point of a bulk crystal, in VASP, 2 runs (2 to 6 atoms): 49 to 273 s each on 16 vCPUs (Intel Xeon).", "PBEsol bands of a wire, in VASP (5 atoms): 265 s on 16 vCPUs (Intel Xeon).", "PBEsol single point of a wire, in VASP (5 atoms): 72 s on 16 vCPUs (AMD EPYC).", "PBEsol single point of a bulk crystal, in VASP, 2 runs (2 to 6 atoms): 17 to 105 s each on 16 vCPUs (Intel Xeon).", "RPBE bands of a wire, in VASP (5 atoms): 312 s on 16 vCPUs (AMD EPYC).", "RPBE single point of a wire, in VASP (5 atoms): 57 s on 16 vCPUs (AMD EPYC).", "RPBE single point of a bulk crystal, in VASP, 2 runs (2 to 6 atoms): 18 to 98 s each on 16 vCPUs (AMD EPYC)."]}